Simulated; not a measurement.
{"formula": "Rh5Zn4Ga", "space_group": "P4/mmm", "property": "Bader charges", "method": {"name": "r²SCAN, with Bader's analysis of the density", "program": "our DFT code", "known_error": "In our tests on over 100 crystals, our DFT code's and VASP's mean charges of an element differed by 0.01 e in the median, and by about 0.3 e at most, in perchlorates, where our DFT code's match a calculation with all the electrons."}, "notes": ["Sites are numbered by element in the order of the structure's list, and are given only where an element's atoms differ by 0.05 e or more.", "A Bader charge is not an oxidation state: in a salt it's usually smaller, and in an alloy it also counts how the atoms share the space.", "Our own script averages the atoms' charges, and gives any maximum of the density on a bond between two like atoms of a non-metal or metalloid to those atoms.", "Electrons between the atoms, as in an electride, count as an atom's unless the density has a maximum there."], "structure": {"cell": {"a": 2.986, "c": 14.936}, "sites": [["Rh", "1a", 0, 0, 0], ["Rh", "2g", 0, 0, 0.1998], ["Rh", "2g", 0, 0, 0.402], ["Zn", "2h", 0.5, 0.5, 0.0999], ["Zn", "2h", 0.5, 0.5, 0.2981], ["Ga", "1d", 0.5, 0.5, 0.5]], "relaxed_in": "r²SCAN", "starting_structure": "a calculated one from the Alexandria database"}, "values": {"mean_charges_e": {"Rh": -0.51, "Zn": 0.47, "Ga": 0.69}, "charges_of_unlike_sites_e": {"Rh1": -0.47, "Rh2": -0.48, "Rh3": -0.56}, "mean_basin_volumes_Å3": {"Rh": 16.2, "Zn": 10.5, "Ga": 10.5}}, "ground_state": {"method": "r²SCAN", "program": "our DFT code", "energy_above_hull_meV_per_atom": 11, "magnetic_order": "none"}, "run_times": {"this_property": ["Our DFT code, r²SCAN single point with Bader charges (10 atoms, 676 k-points): 28 s on 4 vCPUs (AMD EPYC)."]}}